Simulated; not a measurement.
{"material": "amorphous Ti₇₁Pb₂₀Nb₉ oxide", "nominal_atomic_percent": {"Nb": 3.16, "O": 64.85, "Pb": 7.03, "Ti": 24.96}, "how_its_cells_were_made": "The learned potential PET-MAD-S 1.6 cooled 6 melts of about 100 atoms (starting temperature 2900 to 3400 K) at 64 to 75 K/ps, with its pressure corrected to DFT's, to 45% of their starting temperature, and then to 300 K in a few ps. VASP, in r²SCAN+rVV10 without spin, then relaxed each glass's atoms and volume at 0 K. Springs kept the hot anions from pairing. So fast a quench leaves more disorder than a real glass has, and the composition may really crystallise or unmix.", "cells": 6, "density": {"method": "The volume that VASP's r²SCAN+rVV10 gave after the learned potential's quench.", "known_error": "It was 4% from the measured density (root mean square) in 45 oxide glasses and dense films.", "g_per_cm3": 5.17}, "thermal_conductivity": {"method": "Calculated by the harmonic theory of Allen and Feldman, in r²SCAN+rVV10 without spin, by our plane-wave PAW DFT code. That relaxed each cell's atoms again at its volume, to 0.003 eV/Å, and found its force constants by perturbation theory, at 500 eV and Γ. They were interpolated to 4×4×4 wavevectors, with the long-ranged forces of the Born charges. A mode's diffusivity sums its couplings to the others by the heat flux, and we gave that sum's delta function a Gaussian's standard deviation of 1.1 to 1.2 meV, which is four spacings of the lower half of the modes. The modes have Bose–Einstein statistics, and the structure is frozen at every temperature. Anharmonicity, the long free paths of sound waves, any electrons' heat and a film's interfaces are left out.", "known_error": "It usually reads low, and it failed its check on films. For about 55 bulk oxide glasses at room temperature, it gave a median 0.8 of the measured value, and 0.65 to 1.1 for eight in ten. About a quarter of those were measured as diffusivities, which we multiplied by our own heat capacities. For 19 oxide and nitride films the median was 0.8 too, but that range was 0.5 to 1.6, and it predicted the changes between one laboratory's films no better than assuming none. In–Zn and In–Ga–Zn oxides read 0.45 to 0.75, and no oxide of Hf or Zr could be checked. Other temperatures are nearly unchecked, and the cold values can be much lower still, as Si₃N₄'s was at 100 K.", "numerical_tests": "In tests on three to fourteen oxide cells each, other k-points, a higher cutoff or HSE06 moved the value at 300 K by under 2%. Twice the atoms moved Al₂O₃'s by 2%, and SiO₂'s by −1 ± 8%. VASP's force constants, with our own sum, agreed within 3% in two cells.", "at_300_k_w_per_m_k": 0.896, "its_standard_error_over_the_cells": 0.02, "by_cell_at_300_k_w_per_m_k": {"1": 0.923, "2": 0.948, "3": 0.91, "4": 0.85, "5": 0.824, "6": 0.92}, "thermal_diffusivity_at_300_k_mm2_per_s": 0.368, "by_temperature_w_per_m_k": {"100 K": 0.408, "150 K": 0.593, "200 K": 0.729, "250 K": 0.826, "300 K": 0.896, "400 K": 0.983, "500 K": 1.03, "600 K": 1.06}}, "minimum_thermal_conductivity": {"method": "Cahill and Pohl's formula, for comparison, with the speeds of sound from Voigt's averages of VASP's r²SCAN+rVV10 elastic constants. For those a learned potential proposed how the ions follow a strain.", "known_error": "For about 75 oxides and nitrides, the value at 300 K was a median 1.0 times the measured one, and 0.7 to 1.6 for eight in ten. Such cells' Young's moduli average about a fifth under the measured ones, so the speeds are probably a tenth low.", "longitudinal_and_transverse_speeds_km_per_s": [4.85, 2.52], "at_300_k_w_per_m_k": 0.91, "at_high_temperature_w_per_m_k": 1.0}, "thermodynamics": {"method": "Our harmonic sums over the same r²SCAN+rVV10 modes of our DFT code, at constant volume.", "known_error": "They weren't checked against measurements. They leave out anharmonicity, expansion, the glass transition and the configurational entropy.", "heat_capacity_j_per_g_k": {"100 K": 0.195, "150 K": 0.293, "200 K": 0.37, "250 K": 0.428, "300 K": 0.471, "400 K": 0.526, "500 K": 0.557, "600 K": 0.576}, "vibrational_entropy_at_300_k_j_per_k_and_mole_of_atoms": 20.3, "zero_point_energy_mev_per_atom": 68.9}, "vibrations": {"method": "Our sums over the same harmonic r²SCAN+rVV10 modes and Allen–Feldman diffusivities of our DFT code, with the cells pooled. A participation ratio is 1 where all atoms share a mode's energy equally.", "known_error": "They weren't checked against measurements. In four cells of various glasses, VASP's wavenumbers agreed within about 5 cm⁻¹ (root mean square). So small a cell describes the lowest band poorly, and overstates a localised mode's participation ratio.", "columns": ["per cent of the modes", "their mean diffusivity in mm²/s", "per cent of the conductivity at 300 K", "their mean participation ratio at Γ", "per cent of the infrared intensity at Γ, by the Born charges of every cell"], "by_wavenumber_per_cm": {"0 to 50": [3.6, 0.417, 5.4, 0.06, 0.4], "50 to 100": [7.3, 0.357, 9.3, 0.17, 1.3], "100 to 150": [7.4, 0.468, 12.1, 0.43, 2.0], "150 to 200": [8.2, 0.442, 12.3, 0.44, 3.7], "200 to 250": [8.8, 0.412, 11.9, 0.44, 5.9], "250 to 300": [8.5, 0.384, 10.3, 0.45, 8.4], "300 to 350": [7.6, 0.372, 8.4, 0.44, 9.2], "350 to 400": [7.4, 0.34, 7.0, 0.42, 10.3], "400 to 450": [6.7, 0.307, 5.3, 0.38, 9.4], "450 to 500": [6.4, 0.303, 4.6, 0.37, 11.7], "500 to 550": [5.9, 0.3, 3.9, 0.35, 9.2], "550 to 600": [5.2, 0.285, 3.0, 0.33, 10.6], "600 to 650": [4.5, 0.274, 2.2, 0.32, 6.9], "650 to 700": [2.9, 0.257, 1.2, 0.25, 3.5], "700 to 750": [2.3, 0.306, 1.0, 0.27, 2.2], "750 to 800": [2.5, 0.306, 1.0, 0.26, 1.7], "800 to 850": [2.6, 0.256, 0.7, 0.18, 1.7], "850 to 900": [1.6, 0.184, 0.3, 0.11, 1.1], "900 to 950": [0.6, 0.178, 0.1, 0.06, 0.7], "950 to 1000": [0.1, 0.08, 0.0, 0.02, 0.1]}}, "dielectric_response": {"method": "Perturbation theory in r²SCAN+rVV10 by our DFT code, on a shifted 2×2×2 mesh, with the ions' part from the harmonic modes at Γ. One soft mode can dominate that part in a cell, so these are medians over every cell.", "known_error": "These weren't themselves checked against measurements. In 356 oxide cells both constants were a median 2% above those of a method in VASP, whose static constant erred by about 25% against measured oxides. That one was 1.6 to 1.8 times too high for five of nine films with much La or Zr, and only 0.4 to 0.6 of the four highest measured constants, those of Nb₂O₅, SrTa₂O₆, LaLuO₃ and a bismuth borate.", "electronic_dielectric_constant": 5.39, "static_dielectric_constant": 34.2, "mean_born_charges_e": {"Nb": 6.19, "O": -2.66, "Pb": 3.43, "Ti": 5.18}}, "run_times": ["r²SCAN+rVV10 relaxation, perturbation theory with a field and Allen–Feldman sums in our DFT code, 6 runs (96 to 103 atoms): 492 to 730 s each on 16 vCPUs (AMD EPYC)."]}